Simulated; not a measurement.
{"material": "GaN with Sr on 12.5% of the cation sites and Sn on 12.5% of the cation sites, stress-free", "wanted": "its permittivity, stiffness and piezoelectric constants", "series": ["GaN with 6 X on cation sites and 6 Sn on cation sites, in a cell of 48 formula units, stress-free: the element X changes", "GaN with 6 Sr on cation sites and 6 X on cation sites, in a cell of 48 formula units, stress-free: the element X changes", "GaN with n Sr on cation sites and n Sn on cation sites, in a cell of 48 formula units, stress-free: the number n changes"], "method": "Plane-wave PAW DFT in our DFT code, at 0 K, in a neutral periodic cell of 48 formula units, Ga36Sr6Sn6N48, with a smooth cutoff centred at 570 eV (510 in HSE06). Structures were searched with the learned potential PET-MAD, and relaxed on the forces of r²SCAN+rVV10. The cations are in one fixed quasi-random arrangement. The cell's a and c are relaxed, and it keeps its hexagonal shape. Values in r²SCAN, PBEsol, LDA and HSE06 are each relaxed again in that functional, on its own lattice. Gaps are between the last filled and the first empty level on four k-points that include Γ, after a search for lower electronic states. Optical permittivities and Born charges are by perturbation theory, on k-points that our DFT code refines. The ions' harmonic response, the stiffness and the Berry phases are by finite differences on a shifted 2×2×2 k-mesh, and in HSE06 on those four points.", "definitions": "Permittivities are relative and at fixed strain, stiffnesses are at fixed field, and piezoelectric constants are the proper ones. All are those of one domain, with no part from moving walls, hopping defects or a change of phase. Axis 3 is c, from a cation to the anion that it bonds along c, and the tensors are averaged about it. d33f = e33/C33 and e31f = e31 − e33·C13/C33 are a clamped film's, kt² = e33²/(e33² + ε₀·ε33·C33), and the sound speed is the longitudinal one at open circuit. The effective polar frequency is that at which one vibration with all the Born charges' strength would give the ions' part of the permittivity. The shifts are means along axis 3, for a field or a strain along it, and linearity is tested only there. Coordinations are Hoppe's effective ones.", "known_errors": ["Mean errors of r²SCAN+rVV10 against measurements at room temperature, with marks that were set beforehand: undoped wurtzites' stiffness, 5% on 15 values (mark 10%); undoped wurtzites' piezoelectric constants, 17% on 6 values (mark 20%); undoped wurtzites' static permittivity, 8% on 5 values (mark 15%); d33 in wurtzite alloys other than AlScN, 57% on 4 values (mark 30%), which misses; their gain in d33, 37% on 6 changes with doping (mark 50%); wurtzites' optical permittivity, 12% on 11 values (mark 10%) and 37% on 5 changes with doping (mark 50%), which misses.", "For GaN alone, the sizes were off by these amounts: static permittivity +0 to +1% (2 values); stiffness −2 to +5% (5 values); optical permittivity +1% (1 value).", "Most alloys' measured values are films' or resonators', and laboratories differ by up to about half, so that error may not all be the method's. Strained films, GaN's piezoelectric constants and hosts other than AlN, GaN and ZnO weren't checked against measurements.", "Against denser k-meshes, in three alloys, the semilocal permittivities, stiffnesses and e33 moved by 0.2% at most, and the shears' e by under 2%.", "In 8 polar cells VASP, along our DFT code's patterns of shifts, differed on average by 12.6% in the ions' part of ε33, 1.2% in e33 and 0.3% in C33.", "In 12 nitride alloys, the standard deviation between two or three quasi-random arrangements was 0 to 8% in e33, 1 to 12% in d33f and 0 to 5% in ε33."], "doubts": ["Some of these results are doubtful; see the notes after them."], "phases": {"wurtzite": {"static_permittivity_33": {"r²SCAN+rVV10": 12.42, "r²SCAN": 12.56, "LDA": 12.94, "HSE06": 11.95}, "static_permittivity_11": {"r²SCAN+rVV10": 11.45, "r²SCAN": 11.54, "LDA": 11.92, "HSE06": 10.86}, "optical_permittivity_33": {"r²SCAN+rVV10": 6.3, "r²SCAN": 6.28, "LDA": 6.93, "HSE06": 5.63}, "optical_permittivity_11": {"r²SCAN+rVV10": 6.16, "r²SCAN": 6.14, "LDA": 6.7, "HSE06": 5.55}, "e33_C_per_m2": {"r²SCAN+rVV10": 0.78, "r²SCAN": 0.71, "LDA": 0.83, "HSE06": 0.77}, "e31_C_per_m2": {"r²SCAN+rVV10": -0.43, "r²SCAN": -0.39, "LDA": -0.46, "HSE06": -0.39}, "e15_C_per_m2": {"r²SCAN+rVV10": -0.33, "r²SCAN": -0.29, "LDA": -0.33, "HSE06": -0.3}, "d33_pm_per_V": {"r²SCAN+rVV10": 4.3, "r²SCAN": 4.0, "LDA": 4.6, "HSE06": 4.2}, "d31_pm_per_V": {"r²SCAN+rVV10": -2.2, "r²SCAN": -2.0, "LDA": -2.4, "HSE06": -2.0}, "d15_pm_per_V": {"r²SCAN+rVV10": -4.8, "r²SCAN": -4.3, "LDA": -4.9, "HSE06": -4.1}, "d33f_pm_per_V": {"r²SCAN+rVV10": 2.79, "r²SCAN": 2.61, "LDA": 2.94, "HSE06": 2.77}, "e31f_C_per_m2": {"r²SCAN+rVV10": -0.7, "r²SCAN": -0.63, "LDA": -0.75, "HSE06": -0.65}, "thickness_coupling_kt2_percent": {"r²SCAN+rVV10": 1.9, "r²SCAN": 1.6, "LDA": 2.1, "HSE06": 2.0}, "C33_GPa": {"r²SCAN+rVV10": 278, "r²SCAN": 274, "LDA": 282, "HSE06": 278}, "C11_GPa": {"r²SCAN+rVV10": 261, "r²SCAN": 258, "LDA": 263, "HSE06": 266}, "C12_GPa": {"r²SCAN+rVV10": 118, "r²SCAN": 114, "LDA": 119, "HSE06": 115}, "C13_GPa": {"r²SCAN+rVV10": 96, "r²SCAN": 93, "LDA": 99, "HSE06": 94}, "C44_GPa": {"r²SCAN+rVV10": 68, "r²SCAN": 69, "LDA": 68, "HSE06": 72}, "sound_speed_along_c_km_per_s": {"r²SCAN+rVV10": 6.88, "r²SCAN": 6.84, "LDA": 6.84, "HSE06": 6.89}, "gap_eV": {"r²SCAN+rVV10": 0.5, "r²SCAN": 0.5, "PBEsol": 0.2, "LDA": 0.31, "HSE06": 1.33}, "lattice_constants_A": {"r²SCAN+rVV10": [3.319, 5.347], "r²SCAN": [3.328, 5.361], "PBEsol": [3.323, 5.354], "LDA": [3.291, 5.305], "HSE06": [3.325, 5.351]}, "no_value": {"PBEsol": "Its gap is under 0.3 eV, so no response was calculated."}, "what_explains_them_in_r²SCAN+rVV10": {"c_over_a": 1.611, "mean_u": 0.38, "least_and_most_buckling_of_a_column_A": [0.26, 0.82], "volume_per_cation_site_A3": 25.5, "density_g_per_cm3": 5.996, "by_element": {"Ga": {"coordination": 3.9, "bond_A": 1.96, "bader_charge_e": 1.64, "born_charge_11_33_e": [2.71, 2.79], "shift_against_N_pm_per_MV_per_cm": 0.29, "shift_against_N_pm_per_percent_of_strain": 0.6}, "Sn": {"coordination": 4.0, "bond_A": 2.077, "bader_charge_e": 2.0, "born_charge_11_33_e": [3.27, 3.41], "shift_against_N_pm_per_MV_per_cm": 0.35, "shift_against_N_pm_per_percent_of_strain": 1.2}, "Sr": {"coordination": 4.1, "bond_A": 2.399, "bader_charge_e": 1.44, "born_charge_11_33_e": [2.26, 2.27], "shift_against_N_pm_per_MV_per_cm": 0.33, "shift_against_N_pm_per_percent_of_strain": 2.44}, "N": {"coordination": 3.6, "bond_A": 1.979, "bader_charge_e": -1.66, "born_charge_11_33_e": [-2.72, -2.8]}}, "largest_shear_stress_that_the_held_shape_leaves_GPa": 1.1, "effective_polar_frequency_11_33_per_cm": [480, 460], "ions'_part_of_the_permittivity_33": {"linear": 6.11, "between fields of ±1 MV/cm": 6.12}, "with_the_ions_clamped": {"e33_C_per_m2": -0.75, "C33_GPa": 375}, "ions'_part_of_e33_C_per_m2": {"linear": 1.53, "between strains of ±0.5%": 1.53}}}}, "changes": {"from": "GaN, stress-free", "the wurtzite phase's static permittivity along c": {"r²SCAN+rVV10": 1.88, "r²SCAN": 1.93, "LDA": 2.24, "HSE06": 1.67, "methods_agree_on_the_sign": "yes"}, "the wurtzite phase's e33, in C/m²": {"r²SCAN+rVV10": -0.01, "r²SCAN": -0.02, "LDA": 0.02, "HSE06": 0.0, "methods_agree_on_the_sign": "no"}, "the wurtzite phase's d33 with its plane clamped, in pm/V": {"r²SCAN+rVV10": 0.83, "r²SCAN": 0.79, "LDA": 0.96, "HSE06": 0.85, "methods_agree_on_the_sign": "yes"}, "the wurtzite phase's thickness coupling kt², in %": {"r²SCAN+rVV10": 0.3, "r²SCAN": 0.2, "LDA": 0.4, "HSE06": 0.4, "methods_agree_on_the_sign": "yes"}, "the wurtzite phase's C33, in GPa": {"r²SCAN+rVV10": -126, "r²SCAN": -125, "LDA": -127, "HSE06": -123, "methods_agree_on_the_sign": "yes"}}, "r²SCAN+rVV10_structure_of_the_wurtzite_phase": {"cell_A": [[9.957, 0.0, 0.0], [0.0, 11.497, 0.0], [0.0, 0.0, 10.694]], "fractional_positions": {"Ga": "0.9957 0.9984 0.9954; 0.1583 0.2566 0.0036; 0.9992 0.1626 0.2485; 0.1599 0.4113 0.2526; 0.9957 0.0003 0.5013; 0.1514 0.2603 0.4972; 0.9902 0.1702 0.7447; 0.1528 0.4181 0.7456; 0.9985 0.4974 0.9949; 0.9958 0.6683 0.2582; 0.1581 0.9248 0.2613; 0.9928 0.5027 0.5072; 0.1492 0.7532 0.5006; 0.9909 0.6647 0.7421; 0.1544 0.9084 0.7431; 0.3263 0.1750 0.2583; 0.5020 0.4129 0.2584; 0.5062 0.2506 0.4922; 0.3239 0.4922 0.0152; 0.5134 0.7372 0.0012; 0.5107 0.9248 0.2642; 0.5166 0.7488 0.5000; 0.5131 0.8994 0.7418; 0.8360 0.2537 0.9892; 0.6722 0.1598 0.2585; 0.6766 0.9960 0.5044; 0.8344 0.2445 0.5032; 0.6693 0.1656 0.7339; 0.8383 0.4157 0.7466; 0.6746 0.5009 0.0000; 0.8347 0.7489 0.9909; 0.8367 0.9233 0.2567; 0.6786 0.5020 0.5060; 0.8376 0.7543 0.5053; 0.6828 0.6668 0.7445; 0.8442 0.9140 0.7462", "Sn": "0.1480 0.7493 0.0043; 0.5023 0.2633 0.0119; 0.3319 0.6680 0.2357; 0.3257 0.4985 0.4974; 0.8398 0.4104 0.2507; 0.6768 0.6719 0.2520", "Sr": "0.3392 0.9925 0.0023; 0.3385 0.0051 0.4919; 0.3136 0.1552 0.7406; 0.5075 0.4077 0.7513; 0.3358 0.6905 0.7670; 0.6695 0.0034 0.9822", "N": "0.9987 0.0022 0.1844; 0.1563 0.2520 0.1896; 0.9960 0.1653 0.4330; 0.1458 0.4234 0.4321; 0.0005 0.0077 0.6854; 0.1245 0.2679 0.6740; 0.9979 0.1663 0.9356; 0.1614 0.4201 0.9401; 0.0050 0.5058 0.1843; 0.1516 0.7573 0.1994; 0.9909 0.6612 0.4381; 0.1342 0.9049 0.4338; 0.9940 0.5031 0.6899; 0.1305 0.7550 0.6763; 0.9901 0.6550 0.9332; 0.1414 0.9079 0.9283; 0.3341 0.0032 0.2350; 0.5078 0.2489 0.2070; 0.3257 0.2147 0.4317; 0.5142 0.4242 0.4412; 0.3337 0.9495 0.7102; 0.5151 0.2219 0.6607; 0.3275 0.1968 0.9587; 0.4992 0.4374 0.9770; 0.3300 0.4855 0.2052; 0.5088 0.7587 0.1885; 0.3333 0.6757 0.4367; 0.5370 0.8999 0.4365; 0.3053 0.4953 0.6822; 0.5383 0.7456 0.6717; 0.3298 0.6596 0.0080; 0.5063 0.8720 0.9163; 0.6721 0.0009 0.2076; 0.8330 0.2424 0.1807; 0.6739 0.1642 0.4381; 0.8357 0.4114 0.4438; 0.6786 0.9967 0.6932; 0.8304 0.2519 0.6859; 0.6677 0.2062 0.9163; 0.8370 0.4178 0.9398; 0.6676 0.4981 0.1902; 0.8442 0.7564 0.1832; 0.6800 0.6619 0.4414; 0.8374 0.9156 0.4414; 0.6997 0.5120 0.6810; 0.8376 0.7535 0.6870; 0.6768 0.6580 0.9403; 0.8590 0.8998 0.9260"}}, "notes_on_the_results": {"doubts": ["In r²SCAN+rVV10, r²SCAN and LDA the wurtzite phase's gap is under 0.6 eV, where a functional's error in the gap can weigh heavily on the responses."]}, "run_times": ["one phase's search with PET-MAD, and its r²SCAN+rVV10 relaxations in our DFT code, 2 runs (96 atoms): 243 to 381 s each on 8 vCPUs (Intel Xeon).", "r²SCAN+rVV10 relaxations and responses to fields and strains, for 1 phase, in our DFT code (96 atoms): 4,147 s on 16 vCPUs (AMD EPYC).", "the phases relaxed again in r²SCAN, in our DFT code, with steps from PET-MAD (96 atoms): 68 s on 8 vCPUs (Intel Xeon).", "r²SCAN relaxations and responses to fields and strains, for 1 phase, in our DFT code (96 atoms): 4,938 s on 16 vCPUs (Intel Xeon).", "the phases relaxed again in PBEsol, in our DFT code, with steps from PET-MAD (96 atoms): 90 s on 8 vCPUs (Intel Xeon).", "PBEsol relaxations and responses to fields and strains, for 1 phase, in our DFT code (96 atoms): 59 s on 16 vCPUs (Intel Xeon).", "the phases relaxed again in LDA, in our DFT code, with steps from PET-MAD (96 atoms): 53 s on 8 vCPUs (AMD EPYC).", "LDA relaxations and responses to fields and strains, for 1 phase, in our DFT code (96 atoms): 2,486 s on 16 vCPUs (Intel Xeon).", "HSE06 relaxations and responses to fields and strains, for 1 phase, in our DFT code (96 atoms): 18,932 s on 16 vCPUs (Intel Xeon)."]}